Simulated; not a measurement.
{"formula": "HfTiO4", "space_group": "P-1", "property": "phonon spectrum", "method": {"name": "harmonic phonons by finite displacements in r²SCAN", "program": "The DFT code for the forces and phonopy 4.13 for the interpolation, with our own scripts for the force constants and sums", "known_error": "In our tests of r²SCAN on insulators without moments, the highest optical frequency at Γ, without any longitudinal shift, was typically 1.3% from the measured one (91 crystals) and the entropy at 298 K 1.2% (62), with nine in ten within about 6 and 4%, but one soft polar mode was 30% too low."}, "notes": ["The force constants are from frozen waves at 12 distinct wavevectors, on a superlattice that is at least 10 Å across.", "The LO–TO splitting is from Born charges and ε∞ found by perturbation theory with r²SCAN.", "The optical frequencies at Γ are without the shift of the longitudinal modes.", "The sums over the modes are given whether or not the crystal survives to each temperature, and leave out anharmonicity and thermal expansion.", "An instability between the calculated wavevectors could be missed, as could a weak one to a uniform strain.", "The Debye temperature is that of a Debye spectrum with the same mean frequency, and can lie far from the usual one, which rests on the sound waves.", "The dispersion's lines are in the reciprocal axes of the conventional cell, and run from Γ up to the wave that doubles the primitive cell. A point with * is interpolated, which is least sure for the lowest branches, and can make a real mode imaginary. At ζ = 0 the longitudinal modes have their shift for that direction.", "Wavevectors q are in the reciprocal axes of the conventional cell.", "The values leave out spin–orbit coupling.", "The remaining notes are on the crystal's structure and ground state.", "In a wide-gap oxide of Ti, V, Nb, Ta, Mo or W, the gap in r²SCAN is typically 0 to 15% below the measured edge of absorption, by our tests."], "structure": {"cell": {"a": 4.88, "b": 5.021, "c": 5.354, "alpha": 94.65, "beta": 92.22, "gamma": 94.22}, "sites": [["Hf", "2i", 0.0248, 0.2801, 0.2184], ["Ti", "2i", 0.473, 0.2427, 0.6911], ["O", "2i", 0.218, 0.0831, 0.8826], ["O", "2i", 0.2474, 0.5915, 0.0779], ["O", "2i", 0.2557, 0.524, 0.5628], ["O", "2i", 0.291, 0.0434, 0.3849]], "relaxed_in": "r²SCAN", "starting_structure": "an ordered model of a disordered alloy, made by putting other elements into a structure from the Materials Project or the Crystallography Open Database and relaxing it with the learned potential PET-OMat"}, "values": {"has_imaginary_modes": false, "highest_frequency_cm-1": 847, "optical_frequencies_at_gamma_cm-1": [109, 121, 136, 144, 164, 186, 207, 240, 245, 269, 285, 297, 331, 334, 346, 366, 366, 376, 419, 437, 468, 481, 506, 526, 543, 556, 588, 617, 643, 652, 676, 733, 799], "highest_longitudinal_frequency_at_gamma_cm-1": 829, "frequencies_at_zone_boundary_cm-1": {"q = (0, 0, 1/2)": [57, 79, 110, 117, 128, 136, 177, 190, 198, 234, 253, 258, 261, 279, 336, 342, 352, 359, 364, 378, 410, 430, 455, 456, 478, 516, 526, 545, 578, 595, 640, 664, 692, 703, 765, 789], "q = (0, 1/2, 0)": [69, 97, 105, 110, 136, 144, 158, 199, 207, 219, 232, 252, 262, 290, 300, 332, 336, 352, 362, 371, 400, 426, 453, 462, 491, 512, 521, 562, 571, 578, 624, 654, 711, 722, 789, 792], "q = (1/2, 0, 0)": [77, 94, 110, 127, 140, 156, 181, 201, 210, 226, 241, 242, 279, 283, 297, 301, 333, 334, 358, 378, 399, 427, 462, 473, 501, 528, 545, 550, 560, 561, 591, 604, 718, 753, 778, 847], "q = (1/2, 0, 1/2)": [81, 97, 122, 136, 141, 166, 190, 195, 215, 241, 246, 255, 281, 294, 308, 317, 318, 351, 354, 411, 437, 444, 455, 463, 488, 505, 524, 525, 556, 597, 599, 630, 691, 723, 784, 805], "q = (1/2, 1/2, 0)": [84, 89, 102, 121, 124, 165, 167, 198, 222, 225, 258, 264, 295, 303, 303, 317, 329, 335, 389, 390, 408, 423, 439, 452, 498, 516, 545, 548, 554, 562, 568, 621, 740, 752, 756, 779], "q = (0, 1/2, 1/2)": [94, 96, 115, 133, 155, 171, 188, 220, 225, 234, 236, 250, 274, 284, 314, 316, 331, 359, 377, 390, 428, 441, 458, 476, 481, 511, 514, 526, 547, 567, 612, 614, 723, 740, 765, 810], "q = (1/2, 1/2, 1/2)": [95, 101, 107, 120, 131, 131, 174, 215, 237, 241, 266, 276, 298, 304, 310, 334, 347, 349, 359, 389, 429, 433, 468, 478, 491, 515, 532, 540, 551, 553, 598, 600, 711, 750, 750, 768]}, "dispersion_cm-1": {"(ζ, 0, 0)": {"ζ = 0": [0, 0, 0, 109, 121, 136, 154, 166, 186, 233, 245, 253, 269, 288, 297, 334, 346, 347, 365, 376, 384, 430, 437, 468, 505, 515, 526, 556, 568, 617, 643, 650, 676, 733, 799, 828], "ζ = 1/4*": [47, 57, 104, 119, 125, 145, 160, 176, 201, 226, 244, 253, 261, 293, 307, 320, 336, 341, 356, 385, 393, 415, 443, 474, 502, 526, 535, 553, 576, 589, 601, 626, 706, 742, 785, 839], "ζ = 1/2": [77, 94, 110, 127, 140, 156, 181, 201, 210, 226, 241, 242, 279, 283, 297, 301, 333, 334, 358, 378, 399, 427, 462, 473, 501, 528, 545, 550, 560, 561, 591, 604, 718, 753, 778, 847]}, "(0, ζ, 0)": {"ζ = 0": [0, 0, 0, 109, 121, 136, 149, 167, 186, 217, 245, 245, 269, 286, 297, 333, 346, 356, 365, 376, 401, 437, 452, 468, 497, 526, 535, 556, 585, 617, 643, 651, 676, 703, 792, 799], "ζ = 1/4*": [42, 61, 99, 117, 126, 140, 145, 176, 195, 218, 233, 253, 276, 286, 298, 325, 342, 352, 360, 381, 408, 427, 447, 466, 494, 517, 532, 563, 575, 594, 621, 663, 702, 709, 791, 795], "ζ = 1/2": [69, 97, 105, 110, 136, 144, 158, 199, 207, 219, 232, 252, 262, 290, 300, 332, 336, 352, 362, 371, 400, 426, 453, 462, 491, 512, 521, 562, 571, 578, 624, 654, 711, 722, 789, 792]}, "(0, 0, ζ)": {"ζ = 0": [0, 0, 0, 109, 121, 136, 144, 169, 186, 208, 245, 247, 269, 297, 299, 333, 346, 354, 365, 374, 376, 437, 465, 468, 495, 526, 540, 556, 578, 617, 643, 648, 676, 710, 761, 799], "ζ = 1/4*": [37, 50, 93, 113, 127, 133, 164, 168, 200, 213, 249, 254, 279, 290, 306, 338, 346, 359, 364, 377, 385, 435, 456, 472, 482, 522, 537, 551, 577, 601, 641, 662, 680, 708, 762, 795], "ζ = 1/2": [57, 79, 110, 117, 128, 136, 177, 190, 198, 234, 253, 258, 261, 279, 336, 342, 352, 359, 364, 378, 410, 430, 455, 456, 478, 516, 526, 545, 578, 595, 640, 664, 692, 703, 765, 789]}}, "density_of_states": {"bin_width_cm-1": 50, "percent_of_modes": [0, 5, 10, 6, 9, 9, 10, 8, 6, 7, 9, 6, 4, 1, 5, 4, 1]}, "mean_frequency_cm-1": 385, "mean_frequency_by_element_cm-1": {"Hf": 153, "Ti": 327, "O": 458}, "debye_temperature_of_the_mean_frequency_K": 739, "widest_gap_cm-1": 0, "zero_point_energy_meV_per_atom": 71.6, "vibrational_free_energy_meV_per_atom": {"50 K": 71, "100 K": 70, "200 K": 63, "298 K": 48, "600 K": -32, "1000 K": -193}, "vibrational_entropy_J_per_K_mol_atoms": {"50 K": 1.0, "100 K": 3.9, "200 K": 11.1, "298 K": 17.6, "600 K": 32.3, "1000 K": 44.4}, "isochoric_heat_capacity_J_per_K_mol_atoms": {"50 K": 2.3, "100 K": 6.8, "200 K": 14.2, "298 K": 18.4, "600 K": 22.9, "1000 K": 24.2}, "isochoric_specific_heat_at_298_K_J_per_g_K": 0.381, "mean_on_site_force_constant_N_per_m": {"Hf": 348, "Ti": 372, "O": 229}, "rms_displacement_along_one_axis_at_298_K_Å": {"Hf": 0.059, "Ti": 0.062, "O": 0.075}, "rms_displacement_along_one_axis_at_0_K_Å": {"Hf": 0.028, "Ti": 0.038, "O": 0.054}, "rms_displacement_by_axis_at_298_K_Å": {"Hf": {"a": 0.059, "b": 0.058, "c": 0.061}, "Ti": {"a": 0.061, "b": 0.062, "c": 0.064}, "O": {"a": 0.076, "b": 0.075, "c": 0.076}}}, "ground_state": {"method": "r²SCAN", "program": "dft", "energy_above_hull_meV_per_atom": 16, "magnetic_order": "none"}, "notes_on_the_results": {"notes": ["The zone's boundary is listed only where a wave doubles the cell. The softest mode there has 75% of its kinetic energy on Hf, 14% on Ti and 11% on O. Hf moves furthest.", "The spectrum has no gap wider than 6 cm⁻¹."]}, "run_times": {"this_property": ["r²SCAN single point, 163 runs: from 16 s (12 atoms, 96 k-points) to 58 s (24 atoms, 48 k-points) on 4 vCPUs (AMD EPYC), summing to 1.7 h.", "r²SCAN single point, 72 runs (48 atoms, 24 k-points): 25 to 75 s each on 16 vCPUs, summing to 39 min.", "r²SCAN DFPT permittivity and Born charges with their ground state (12 atoms, 80 k-points, further k-points of its own for the field's response): 7 s on 16 vCPUs (AMD EPYC).", "phonopy, phonon spectrum and thermal properties from given force constants (12 atoms): 6 s on 4 vCPUs (AMD EPYC).", "phonopy, phonon density of states from given force constants (12 atoms): 3 s on 4 vCPUs (AMD EPYC).", "phonopy, phonon dispersion from given force constants (12 atoms): 1 s on 4 vCPUs (AMD EPYC).", "Together these used 17 vCPU-hours."]}}